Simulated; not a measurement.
{"title": "Electromigration: the electrons' wind on dissolved Cu as it jumps into a vacancy of Au", "method": "Plane-wave PAW DFT, at 570 eV with a Fermi–Dirac smearing of 0.1 eV and no spin–orbit coupling, in a cell of 64 sites at the cold lattice. r²SCAN relaxed this named jump's ends, from shaken starts, and its path, by a nudged elastic band of five images, and searched its start and top for lower electronic states. Other routes through the crystal weren't searched here. On a spline through that band, and with no further relaxation, 11 images (half of them by symmetry) gave self-consistent Hamiltonians on 4×4×4 k-points, which the program projected on s, p and d orbitals on 2×2×2. The highest energy is that of a parabola through the top three. The wind is from our own script, and not from that program. It sets each Hamiltonian into the infinite crystal, solves for the scattered waves at the Fermi level (broadened by 0.06 eV) to all orders, fills them as a current would with one relaxation time for all, and sums their work on the atom and its yielding neighbours. Between images it interpolates the Hamiltonians by a cubic, and takes more points of that wherever the force peaks. PBEsol, RPBE and LAK take the same path, scaled to each one's own volume of the crystal, and start from the same spin state. This is a jump in the bulk, whereas atoms in a thin line mostly move along its boundaries and faces. LAK's energies aren't given.", "our tests": "From cells of 64 sites to ones of 108 or 125, r²SCAN's K changed by 1 to 11% for the own atoms of Al, Cu and Mo, by 9 µΩ·cm (over half of a value near zero) for Rh's, and by 40% for Ni in NiAl. From about 100 sites to twice as many, it changed by 7% for that jump and by 4% for one of Al in CuAl2. Twice as many images changed it by 2% or less for Mn in Cu and Nb in Al3Nb, by 3 and 12 µΩ·cm (17% and nearly all, of values near zero) for Ir in IrAl and Rh in RhSi, and by 6 to 48% for Co in Cu, Rh, Ir, W and Co2Si, whose electronic state seems to switch on the way. A band of 11 images changed it by at most 5% in five crooked jumps, and twice the broadening raised Mo's by 11%. On unrelaxed jumps in PBEsol, a rough second route through the program's own linear response gave the force at the top within about 15% in Cu and Al and 35% in Mo. The single relaxation time is untested, and matters most where electrons and holes nearly cancel.", "lab check": "This method missed its lab check. Against 14 firmly measured effective charges times resistivities, nearly all in noble or simple metals, the main method had the wrong sign in 1 (sodium, whose cold cell distorted), and erred by a factor of 1.7 on average, with a wrong sign counted as tenfold. Against 14 less certain ones it had the wrong sign in 4, and the factor was 3.3. In transition metals its sign was wrong in 3 of 4. Most measurements include the direct force, and laboratories differ severalfold. We found none for Ru, Mo, Rh, Ir, W or a compound.", "host": {"formula": "Au", "structure": "fcc", "space group": "Fm-3m (225)", "a, b and c in r²SCAN, Å": [4.124, 4.124, 4.124]}, "jump": {"sites": "from the Au site to another", "length, Å": 2.92, "in units of a, b and c": [0.0, 0.5, 0.5]}, "result": {"about": "K is the current's work over the whole jump, divided by the jump's length, the charge e and the current density. It's negative where the atom is pushed along the electrons' flow, towards the anode, and K over the metal's resistivity is the wind's part of this jump's effective charge Z*. The field's direct force isn't in it. An element's measured Z* combines all the jumps that carry it through the crystal, and a solute's also has the flow of vacancies around it.", "the wind's coefficient K, in µΩ·cm, for a current along the jump": {"r²SCAN": -36, "PBEsol": -33, "RPBE": -41, "LAK": -46}, "K with the Fermi level 0.05 eV lower and higher, in r²SCAN": [-35, -36], "direction": "As calculated, with the current along the jump, the wind pushes it along the electrons' flow in each method, and their range is 33% of their mean.", "the size of its mean force at 10 MA/cm², in r²SCAN, eV/µm": 0.036, "the highest energy over the start, with no current, eV": {"r²SCAN": 0.42, "PBEsol": 0.53, "RPBE": 0.41}, "rates": {"about": "The common logarithm of (kT/h) exp(−E/kT), per second, for this jump once the vacancy is there, with the highest energy as E. The prefactor is assumed, so it may be a power of ten or two off. In our tests, larger cells changed such barriers by up to 7%, or by up to about 2.5 powers of ten at 105 °C.", "105 °C": {"r²SCAN": 7.3, "PBEsol": 5.8, "RPBE": 7.4}, "400 °C": {"r²SCAN": 10.0, "PBEsol": 9.2, "RPBE": 10.1}}}, "along the path, in r²SCAN": {"the atom's progress along the jump at each image, Å": [-0.02, 0.24, 0.52, 0.83, 1.15, 1.46, 1.77, 2.09, 2.4, 2.68, 2.94], "energy at each image, eV": [0.0, 0.05, 0.17, 0.3, 0.39, 0.42, 0.39, 0.3, 0.17, 0.05, 0.0], "K in each stretch between images, µΩ·cm": [1, -16, -36, -54, -62, -62, -54, -36, -16, 1], "its nearest atoms in r²SCAN, Å": {"at the start": ["1 Au at 2.80", "3 Au at 2.81", "4 Au at 2.85", "3 Au at 2.86"], "at the top": ["4 Au at 2.56"]}, "the whole defect's resistivity, µΩ·cm per at.%": {"by our script, with Ziman's formula, along the jump": {"at the start": 1.88, "at the middle image": 2.95}, "at the start, as a mean over directions": {"by that formula": 2.3, "by the program's own solver, in r²SCAN": 2.13}}}, "series": ["The electrons' wind on dissolved Cu in conductors for wiring", "The electrons' wind on atoms that jump 2.92 Å into a vacancy of Au"], "structures, in r²SCAN": {"crystal": {"primitive vectors, Å": [[0.0, 2.0622, 2.0622], [2.0622, 0.0, 2.0622], [2.0622, 2.0622, 0.0]], "atoms, Å": ["Au 0 0 0"], "supercell, in primitive vectors": [[4, 0, 0], [0, 4, 0], [0, 0, 4]]}, "the jump's two sites, Å": [[0.0, 0.0, 0.0], [0.0, 2.0622, 2.0622]], "the atom and its nearest at the start, from its first site": ["Cu 0.001 -0.012 -0.012", "Au 1.935 0.055 2.019", "Au 1.936 2.018 0.056", "Au -1.935 0.058 2.018", "Au -1.936 2.02 0.053", "Au 2.026 0.007 -2.018", "Au 2.025 -2.019 0.007", "Au -0.001 -2.029 -2.028", "Au -2.027 -2.021 0.007", "Au -2.027 0.007 -2.021", "Au -0.001 -2.019 2.026", "Au 0 2.025 -2.02", "Au 4.098 0.01 0.011", "Au -4.1 0.009 0.007", "Au 0 0.044 4.096", "Au 0.001 4.096 0.043", "Au 0.001 -0.001 -4.129", "Au -0.002 -4.13 -0.001"], "the atom and its nearest at the top, from its first site": ["Cu 0 1.03 1.032", "Au 2.12 2.04 0.019", "Au -2.121 0.022 2.043", "Au 2.119 0.016 2.044", "Au -2.118 2.046 0.018", "Au -0.002 -1.908 1.952", "Au -0.002 0.111 3.972", "Au 0.002 3.97 0.11", "Au 0.002 1.951 -1.91", "Au -2.054 -2.013 -0.006", "Au 2.054 4.075 2.068", "Au -2.055 2.069 4.076", "Au 2.053 2.066 4.079", "Au -2.052 4.077 2.068", "Au 2.055 -0.007 -2.013", "Au 2.052 -2.015 -0.006", "Au -2.053 -0.004 -2.017", "Au 0 4.061 4.061", "Au 0 -1.999 -1.999"]}, "run_times": ["r²SCAN relaxation of the perfect crystal (1 atoms): 6 s on 8 vCPUs (AMD EPYC).", "r²SCAN relaxations and nudged elastic band in the DFT code (63 atoms): 4,361 s on 16 vCPUs (Intel Xeon 6975P-C).", "r²SCAN single points along a jump, with their models in local orbitals, in the DFT code (63 atoms): 1,163 s on 16 vCPUs (Intel Xeon 6975P-C).", "PBEsol stresses of the perfect crystal, for its volume, in the DFT code (1 atoms): 8 s on 8 vCPUs (AMD EPYC).", "PBEsol single points along a jump, with their models in local orbitals, in the DFT code (63 atoms): 1,860 s on 16 vCPUs (Intel Xeon).", "RPBE stresses of the perfect crystal, for its volume, in the DFT code (1 atoms): 7 s on 8 vCPUs (AMD EPYC).", "RPBE single points along a jump, with their models in local orbitals, in the DFT code (63 atoms): 1,140 s on 16 vCPUs (Intel Xeon Platinum 8488C).", "LAK stresses of the perfect crystal, for its volume, in the DFT code (1 atoms): 8 s on 8 vCPUs (AMD EPYC).", "LAK single points along a jump, with their models in local orbitals, in the DFT code (63 atoms): 1,685 s on 16 vCPUs (AMD EPYC 9755).", "r²SCAN residual resistivity in the DFT code (63 atoms): 131 s on 16 vCPUs (Intel Xeon)."]}